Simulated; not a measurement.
{"material": "amorphous La₂₇Te₇₃ oxide", "nominal_atomic_percent": {"La": 9.42, "O": 65.1, "Te": 25.48}, "how_its_cells_were_made": "The learned potential PET-MAD-S 1.6 cooled 6 melts of about 102 atoms (starting temperature 3200 to 4000 K) at 70 to 88 K/ps, with its pressure corrected to DFT's, to 45% of their starting temperature, and then to 300 K in a few ps. VASP, in r²SCAN+rVV10 without spin, then relaxed each glass's atoms and volume at 0 K. Springs kept the hot anions from pairing. So fast a quench leaves more disorder than a real glass has, and the composition may really crystallise or unmix.", "cell": "Number 5 of 6. One cell's values scatter about the glass's.", "atoms_in_the_cell": {"La": 10, "O": 65, "Te": 25}, "structure": {"method": "A learned potential's quench, last relaxed in r²SCAN+rVV10 by our DFT code.", "cubic_cell_side_angstrom": 11.858, "positions_angstrom": {"La": [[0.5, 9.62, 3.95], [2.55, 1.71, 9.77], [10.83, 4.14, 0.01], [5.62, 3.91, 7.6], [9.16, 10.16, 7.13], [9.25, 7.15, 9.7], [7.83, 6.17, 5.39], [5.22, 4.04, 3.85], [6.23, 2.73, 11.41], [8.41, 1.17, 2.03]], "O": [[0.9, 9.69, 6.82], [5.58, 1.44, 6.93], [5.35, 8.73, 10.13], [7.5, 1.84, 9.02], [5.88, 4.65, 1.25], [0.87, 3.35, 10.49], [3.11, 0.26, 2.25], [1.63, 4.82, 5.7], [6.21, 10.07, 1.1], [7.72, 11.37, 3.86], [9.55, 2.52, 3.73], [8.22, 8.35, 1.11], [0.27, 7.42, 2.83], [7.25, 6.76, 10.89], [5.67, 5.49, 5.8], [4.99, 2.07, 9.34], [3.41, 2.87, 2.93], [1.25, 0.19, 4.27], [0.14, 8.07, 11.61], [11.22, 4.62, 2.57], [10.79, 11.02, 5.27], [0.38, 10.36, 1.68], [9.71, 3.14, 7.87], [4.38, 8.04, 5.46], [6.17, 4.56, 9.94], [3.39, 4.38, 9.92], [10.66, 8.52, 8.21], [7.49, 4.69, 3.46], [9.53, 6.71, 3.54], [3.03, 11.4, 6.4], [9.97, 6.37, 0.25], [3.82, 2.07, 0.17], [8.83, 11.01, 1.0], [1.2, 5.57, 11.69], [11.28, 2.08, 5.73], [7.68, 11.84, 6.5], [9.2, 6.04, 7.53], [1.4, 11.55, 8.84], [1.67, 0.45, 11.74], [6.05, 0.17, 10.87], [3.97, 3.43, 5.88], [5.63, 9.79, 3.86], [10.35, 0.29, 7.65], [11.0, 7.98, 5.54], [1.94, 2.84, 7.73], [1.72, 7.52, 5.44], [9.8, 9.05, 11.18], [6.35, 7.34, 3.5], [7.56, 3.83, 6.35], [9.98, 4.37, 5.61], [7.61, 8.53, 8.36], [8.51, 1.64, 11.46], [2.26, 9.59, 11.53], [5.51, 6.63, 8.54], [2.45, 7.17, 10.11], [6.73, 1.97, 4.36], [3.62, 6.03, 3.99], [10.45, 5.05, 9.63], [3.98, 11.61, 8.91], [10.92, 2.13, 1.52], [8.64, 11.2, 9.56], [8.43, 3.84, 0.93], [2.88, 9.92, 3.87], [7.87, 8.89, 5.4], [6.06, 0.99, 1.5]], "Te": [[2.54, 1.94, 1.55], [0.25, 7.93, 7.09], [11.33, 2.79, 3.23], [11.28, 6.23, 3.99], [7.53, 9.44, 3.64], [5.74, 8.57, 8.35], [0.7, 10.69, 11.72], [9.06, 2.7, 5.98], [6.33, 0.4, 5.28], [2.64, 10.47, 7.99], [5.52, 6.24, 10.52], [7.91, 9.82, 11.75], [5.87, 0.5, 8.66], [10.61, 4.79, 7.68], [9.15, 1.11, 9.74], [1.66, 5.04, 9.86], [11.76, 0.37, 6.41], [3.23, 6.39, 5.8], [10.26, 8.09, 0.96], [5.08, 11.51, 0.57], [2.14, 3.02, 5.9], [1.94, 7.57, 0.01], [3.09, 11.72, 4.29], [7.6, 5.37, 1.7], [4.61, 8.13, 3.57]]}}, "density": {"method": "The volume that VASP's r²SCAN+rVV10 gave after the learned potential's quench.", "known_error": "It was 4% from the measured density (root mean square) in 45 oxide glasses and dense films.", "g_per_cm3": 5.6}, "thermal_conductivity": {"method": "Calculated by the harmonic theory of Allen and Feldman, in r²SCAN+rVV10 without spin, by our plane-wave PAW DFT code. That relaxed the cell's atoms again at its volume, to 0.003 eV/Å, and found its force constants by perturbation theory, at 500 eV and Γ. They were interpolated to 4×4×4 wavevectors, with the long-ranged forces of the Born charges. A mode's diffusivity sums its couplings to the others by the heat flux, and we gave that sum's delta function a Gaussian's standard deviation of 0.85 meV, which is four spacings of the lower half of the modes. The modes have Bose–Einstein statistics, and the structure is frozen at every temperature. Anharmonicity, the long free paths of sound waves, any electrons' heat and a film's interfaces are left out.", "known_error": "It usually reads low, and it failed its check on films. For about 55 bulk oxide glasses at room temperature, it gave a median 0.8 of the measured value, and 0.65 to 1.1 for eight in ten. About a quarter of those were measured as diffusivities, which we multiplied by our own heat capacities. For 19 oxide and nitride films the median was 0.8 too, but that range was 0.5 to 1.6, and it predicted the changes between one laboratory's films no better than assuming none. In–Zn and In–Ga–Zn oxides read 0.45 to 0.75, and no oxide of Hf or Zr could be checked. Other temperatures are nearly unchecked, and the cold values can be much lower still, as Si₃N₄'s was at 100 K.", "at_300_k_w_per_m_k": 0.476, "along_x_y_and_z_at_300_k_w_per_m_k": [0.471, 0.483, 0.475], "by_temperature_w_per_m_k": {"100 K": 0.288, "150 K": 0.364, "200 K": 0.415, "250 K": 0.451, "300 K": 0.476, "400 K": 0.508, "500 K": 0.526, "600 K": 0.537}}, "dielectric_response": {"method": "Perturbation theory in r²SCAN+rVV10 by our DFT code, on a shifted 2×2×2 mesh, with the ions' part from the harmonic modes at Γ. One soft mode can dominate that part in a cell.", "known_error": "These weren't themselves checked against measurements. In 356 oxide cells both constants were a median 2% above those of a method in VASP, whose static constant erred by about 25% against measured oxides. That one was 1.6 to 1.8 times too high for five of nine films with much La or Zr, and only 0.4 to 0.6 of the four highest measured constants, those of Nb₂O₅, SrTa₂O₆, LaLuO₃ and a bismuth borate.", "electronic_dielectric_constant": 4.17, "static_dielectric_constant": 17.6, "mean_born_charges_e": {"La": 4.35, "O": -2.14, "Te": 3.83}}, "run_times": ["r²SCAN+rVV10 relaxation, perturbation theory with a field and Allen–Feldman sums in our DFT code (100 atoms): 752 s on 16 vCPUs (AMD EPYC)."]}